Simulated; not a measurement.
{"formula": "LiNbIrIn", "space_group": "F-43m", "property": "relaxed structure and formation energy", "method": {"name": "r²SCAN", "program": "dft", "known_error": "On alloys and other crystals with few anions or none in our tests, it missed measured formation enthalpies by 0.05 eV per atom and volumes by 1.5% on average. Its competing phases and elements may have used any of our builds. Put on one zero, their energies agreed within 0.13 meV per atom in nine of ten, but about one magnetic run in fifty ended in another state."}, "notes": ["A learned potential took the relaxation's first steps, and DFT finished it. No distortion of lower symmetry was looked for, except any that an order of spins or orbitals brings, so the crystal may be unstable against one.", "The values with spin–orbit coupling rest on a further run, with no atom moved. All the others leave it out.", "The hull is built from a list of measured and predicted phases of these elements, in the same method. Most of those were relaxed by a learned potential and then loosely by DFT, which in a few left the potential's cell as it was.", "In our tests the cohesive energies of 22 transition metals missed by 0.4 eV per atom on average, and a compound carries its elements' errors in proportion.", "Our list of phases has no other structure of this formula, so none was compared.", "In an intermetallic compound, boride, carbide or silicide of a transition metal, the gap in r²SCAN can be too wide as well as too narrow."], "values": {"formation_energy_eV_per_atom": -0.522, "energy_above_hull_meV_per_atom": 0, "cohesive_energy_eV_per_atom": 4.91, "band_gap_eV": 0.71, "gap_is_direct": false, "least_direct_gap_eV": 1.3, "density_g_per_cm3": 10.65, "volume_Å3_per_atom": 15.86, "magnetic_order": "none", "formation_energy_with_spin_orbit_eV_per_atom": -0.521, "band_gap_with_spin_orbit_eV": 0.69, "least_direct_gap_with_spin_orbit_eV": 1.25, "dimensions_of_bonding": 3, "is_polar": false, "nearest_neighbours_Å": {"Li–In": 2.74, "Li–Nb": 2.74, "Nb–Ir": 2.74}, "neighbours": {"Li": "4 In at 2.74 Å, 4 Nb at 2.74 Å and 6 Ir at 3.17 Å", "Nb": "4 Li at 2.74 Å, 4 Ir at 2.74 Å and 6 In at 3.17 Å", "Ir": "4 Nb at 2.74 Å, 4 In at 2.74 Å and 6 Li at 3.17 Å", "In": "4 Li at 2.74 Å, 4 Ir at 2.74 Å and 6 Nb at 3.17 Å"}, "lowest_mixture_of_other_formulas": [{"formula": "NbIr", "space_group": "Cmcm", "share_of_atoms": 0.5, "formation_energy_eV_per_atom": -0.59}, {"formula": "Li5In6", "space_group": "P-1", "share_of_atoms": 0.275, "formation_energy_eV_per_atom": -0.364, "structure_is_from": "our own calculations"}, {"formula": "Li5In4", "space_group": "P-3m1", "share_of_atoms": 0.225, "formation_energy_eV_per_atom": -0.375, "structure_is_from": "the Materials Project"}], "energy_above_that_mixture_meV_per_atom": -42}, "structure": {"cell": {"a": 6.331}, "sites": [["Li", "4a", 0, 0, 0], ["Nb", "4c", 0.25, 0.25, 0.25], ["Ir", "4b", 0.5, 0.5, 0.5], ["In", "4d", 0.75, 0.75, 0.75]], "relaxed_in": "r²SCAN", "before_relaxation": {"source": "a calculated one from the Open Quantum Materials Database", "space_group": "F-43m", "cell": {"a": 6.361}, "sites": [["Li", "4a", 0, 0, 0], ["Nb", "4c", 0.25, 0.25, 0.25], ["Ir", "4b", 0.5, 0.5, 0.5], ["In", "4d", 0.75, 0.75, 0.75]]}}, "notes_on_the_results": {"notes": ["The formation energy is relative to bcc Li, bcc Nb, fcc Ir and tetragonal In.", "The relaxed crystal is itself among the listed phases, one from our own calculations.", "No moments survive from a start with parallel spins.", "The band gap is indirect, from W to X. The least direct gap lies at W."]}, "run_times": {"relaxation_and_ground_state": ["The learned potential PET-MAD, first guess at the structure, which DFT may not use (4 atoms): 15 s on 4 vCPUs (AMD EPYC).", "r²SCAN single point, 3 runs (4 atoms): from 2 s (6×6×6 k-mesh) to 5 s (5×5×5 k-mesh, spin-polarised) on 4 vCPUs (AMD EPYC), summing to 10 s.", "r²SCAN relaxation (4 atoms, 5×5×5 k-mesh, 5 steps): 3 s on 4 vCPUs (AMD EPYC).", "r²SCAN single point with band energies, 2 runs (4 atoms, 7×7×7 k-mesh): 7 s (bands at 6 k-points) and 10 s (bands at 74 k-points) on 4 vCPUs.", "r²SCAN+SOC single point with band energies (4 atoms, 6×6×6 k-mesh, bands at 9 k-points): 4 s on 4 vCPUs (AMD EPYC).", "Together these used 3.3 vCPU-minutes."]}}